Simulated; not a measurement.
{"material": "amorphous Sb₃₆Ge₈Te₅₆", "family": "selector and phase-change alloys", "design": {"base": "Te", "second": "Ge", "second_percent": 8, "third": "Sb", "third_percent": 36, "fourth": null, "fourth_percent": 0}, "nominal_atomic_percent": {"Ge": 8.0, "Sb": 36.0, "Te": 56.0}, "method": "One cell of this glass, which learned potentials quenched from the melt and DFT then relaxed. One cell's values scatter about the glass's. The melts were cooled under a load, which was chosen to bring six trial glasses near their measured densities. So fast a quench leaves more disorder than a real glass has, and the composition may really crystallise or unmix. VASP then calculated the cells in r²SCAN+rVV10 at one k-point, without spin. A learned potential proposes how the ions follow a strain or a field, and directions in which it slides are pinned. That can leave one cell's modulus a fifth too high. The moduli are Voigt's averages, an upper bound. Neighbours are counted within 0.4 Å of the sum of their covalent radii but not across four-membered rings, and their means are over the atoms. The mean bond length averages each kind of bond's median. The formation energy is from the elements' crystals and molecules, with no correction. The electrons' responses are plain r²SCAN's. The spectrum is of independent electrons on a finer mesh, with the empty bands raised by HSE06's shift. Tauc's line is fitted where α is 100,000 to 400,000 per cm. The index is at 1550 nm, from that spectrum alone. The index leaves out the defects' absorption, below the Tauc gap or under 0.25 eV in r²SCAN. A nearly gapless cell's index can be a fifth from the others'.", "check_against_measurements": {"summary": "Against measurements on chalcogenide films and glasses, this method's mean error, and its root-mean-square error in a change, were: density 3% low and 4% (32 cases, and 1 with no value); Young's modulus 14% low and 20% (32 cases); index 7% high and 11% (18 cases); dielectric constant κ 4% high and 24% (8 cases, and 2 with no value); Tauc gap 22% low and 29% (27 cases). Over amorphous materials of all sorts, they were 1% high and 2% for 50 bond lengths, and 1% high and 13% for 53 coordination numbers. Between like materials the Tauc gap did no better than predicting no change. There were too few cases to judge dielectric constant κ. No formation energy or thermal conductivity was compared.", "properties": {"density": {"bar": "met", "least_change_taken_as_resolved": "10%"}, "Young's modulus": {"bar": "missed, with an error in a change of 20%, against a bar of 13% and 44% for predicting no change", "least_change_taken_as_resolved": "22%"}, "refractive index": {"bar": "missed, with an error in a change of 11%, against a bar of 3.5% and 22% for predicting no change", "least_change_taken_as_resolved": "13%"}, "mean bond length": {"bar": "missed, with an error in a change of 2.7% among films, against a bar of 2% and 22% for predicting no change", "least_change_taken_as_resolved": "4%"}, "mean coordination number": {"bar": "missed, with an error in a change of 13% (15% among films), against a bar of 10% and 69% for predicting no change", "least_change_taken_as_resolved": "17%"}}, "failed": {"Tauc gap, between like materials": "an error in a change of 29%, against a bar of 9% and 24% for predicting no change"}}, "atoms_in_the_cell": {"Ge": 8, "Sb": 36, "Te": 56}, "density_g_per_cm3": 5.813, "youngs_modulus_gpa": 21.29, "mean_coordination": 2.88, "mean_bond_length_angstrom": 2.879, "formation_energy_ev_per_atom": 0.012, "refractive_index": 5.053, "tauc_gap_ev": 0.524, "bulk_modulus_gpa": 18.489, "shear_modulus_gpa": 8.138, "hse06_gap_between_levels_at_gamma_ev": 0.295, "failures": ["It gave no response to a field. Its gap in r²SCAN is under 0.25 eV, which is too narrow for a finite field."], "structure_from_the_learned_potential": {"cubic_cell_side_angstrom": 14.962, "positions_angstrom": {"Ge": [[14.086, 6.427, 3.496], [12.369, 14.87, 4.113], [7.394, 0.918, 13.025], [10.854, 4.991, 4.26], [5.652, 7.198, 8.644], [3.956, 8.874, 13.722], [7.645, 14.937, 10.695], [8.891, 9.258, 3.492]], "Sb": [[5.752, 0.652, 4.348], [2.182, 7.274, 6.128], [10.328, 11.721, 5.767], [10.048, 0.787, 5.155], [12.914, 0.582, 11.064], [9.973, 14.028, 7.533], [3.644, 8.314, 10.155], [7.977, 4.662, 3.837], [8.924, 7.805, 10.67], [13.882, 10.596, 14.166], [10.144, 13.816, 0.908], [2.312, 4.416, 8.417], [1.448, 7.003, 0.14], [12.427, 11.601, 10.584], [6.402, 11.281, 9.269], [9.956, 7.44, 1.714], [0.505, 3.814, 12.298], [2.249, 10.963, 4.605], [2.807, 13.259, 0.142], [14.112, 11.653, 7.274], [1.65, 14.508, 4.273], [9.075, 3.793, 14.729], [4.441, 9.586, 5.993], [13.481, 5.611, 7.304], [5.309, 7.046, 1.959], [1.738, 9.856, 1.996], [1.521, 9.457, 12.679], [0.643, 0.835, 8.092], [9.381, 4.715, 7.944], [6.403, 11.546, 5.042], [9.709, 9.645, 14.773], [12.969, 5.64, 14.716], [11.899, 4.767, 11.033], [5.56, 1.959, 1.711], [5.827, 12.146, 13.18], [4.182, 2.022, 11.109]], "Te": [[6.738, 7.857, 4.366], [2.108, 0.85, 14.098], [14.428, 3.537, 9.324], [7.666, 6.624, 0.31], [4.659, 5.565, 6.83], [0.715, 0.151, 10.833], [11.692, 3.532, 6.396], [3.473, 1.498, 8.377], [12.951, 2.748, 13.218], [4.997, 4.453, 3.194], [10.123, 6.148, 12.815], [6.571, 13.322, 7.213], [0.578, 4.896, 5.425], [11.96, 7.298, 5.045], [7.791, 10.826, 1.56], [14.463, 6.48, 12.158], [4.131, 6.284, 14.101], [6.521, 2.159, 9.545], [0.134, 10.934, 9.872], [7.177, 5.621, 10.095], [0.071, 9.365, 5.454], [11.603, 11.246, 1.16], [2.346, 12.124, 12.537], [9.207, 11.419, 10.297], [8.667, 2.374, 2.271], [2.32, 7.0, 2.872], [9.932, 1.24, 13.575], [12.711, 4.211, 2.527], [12.745, 14.195, 8.283], [12.647, 13.372, 12.907], [3.449, 4.795, 10.959], [5.254, 13.665, 10.853], [12.18, 9.289, 12.262], [1.752, 13.331, 6.952], [5.951, 9.322, 11.987], [4.693, 13.118, 3.375], [9.971, 2.859, 9.98], [11.598, 10.118, 7.749], [12.798, 12.296, 4.438], [13.634, 8.201, 1.042], [4.429, 10.197, 1.04], [12.422, 0.337, 1.546], [3.217, 1.82, 5.054], [8.844, 13.742, 3.523], [1.17, 7.176, 8.796], [2.583, 1.556, 1.81], [3.431, 10.673, 8.582], [7.513, 8.9, 7.794], [7.542, 3.092, 6.164], [8.664, 12.474, 12.805], [14.442, 1.354, 4.788], [11.226, 6.971, 9.147], [6.492, 14.427, 0.072], [6.563, 3.385, 13.534], [0.563, 4.326, 0.347], [0.428, 12.589, 1.451]]}}, "structure_relaxed_by_dft": {"cubic_cell_side_angstrom": 15.124, "positions_angstrom": {"Ge": [[14.17, 6.321, 3.475], [12.551, 0.039, 4.198], [7.534, 0.907, 13.233], [10.923, 5.042, 4.384], [5.715, 7.276, 8.66], [4.013, 8.934, 13.786], [7.928, 15.071, 10.898], [8.826, 9.48, 3.54]], "Sb": [[5.77, 0.709, 4.401], [2.186, 7.312, 6.161], [10.397, 11.896, 5.776], [10.152, 0.83, 5.175], [12.817, 0.502, 11.242], [10.008, 14.207, 7.57], [3.667, 8.48, 10.155], [8.054, 4.814, 3.948], [8.913, 7.934, 10.619], [14.068, 10.618, 14.387], [10.418, 13.893, 0.931], [2.352, 4.398, 8.505], [1.564, 7.038, 0.157], [12.541, 11.625, 10.694], [6.502, 11.405, 9.32], [9.999, 7.573, 1.924], [0.438, 3.754, 12.291], [2.221, 11.172, 4.596], [2.92, 13.422, 0.063], [14.199, 11.73, 7.359], [1.626, 14.79, 4.43], [9.166, 3.939, 14.897], [4.371, 9.726, 6.01], [13.49, 5.861, 7.307], [5.309, 7.083, 1.947], [1.849, 9.967, 1.978], [1.587, 9.63, 12.693], [0.513, 0.898, 8.318], [9.398, 4.831, 8.042], [6.362, 11.678, 5.086], [9.966, 9.755, 15.078], [13.184, 5.635, 14.816], [11.911, 4.854, 11.13], [5.712, 2.025, 1.693], [6.116, 12.187, 13.382], [4.441, 2.033, 11.266]], "Te": [[6.657, 8.071, 4.323], [2.14, 0.847, 14.205], [14.602, 3.619, 9.448], [7.837, 6.703, 0.374], [4.669, 5.654, 6.822], [0.453, 0.016, 11.0], [11.818, 3.613, 6.569], [3.374, 1.448, 8.623], [13.03, 2.78, 13.286], [5.092, 4.449, 3.208], [10.139, 6.228, 12.904], [6.58, 13.45, 7.249], [0.528, 4.952, 5.515], [12.126, 7.356, 5.086], [7.98, 11.073, 1.535], [14.593, 6.443, 12.298], [4.207, 6.327, 14.202], [6.653, 1.945, 9.547], [0.03, 10.946, 10.036], [7.223, 5.669, 10.169], [0.076, 9.536, 5.458], [11.908, 11.28, 1.329], [2.591, 12.253, 12.601], [9.251, 11.445, 10.438], [8.877, 2.603, 2.384], [2.423, 7.069, 2.914], [10.027, 1.227, 13.994], [12.682, 4.195, 2.593], [12.733, 14.282, 8.458], [12.731, 13.386, 13.031], [3.527, 4.736, 11.049], [5.57, 13.695, 11.007], [12.298, 9.386, 12.491], [1.599, 13.496, 7.023], [6.02, 9.373, 12.07], [4.689, 13.376, 3.45], [9.997, 2.955, 10.078], [11.626, 10.234, 7.741], [12.932, 12.577, 4.625], [13.898, 8.201, 0.992], [4.518, 10.264, 0.961], [12.651, 0.325, 1.608], [3.27, 1.855, 5.202], [9.005, 13.919, 3.481], [1.249, 7.193, 8.884], [2.776, 1.712, 1.638], [3.449, 10.825, 8.541], [7.73, 8.837, 7.809], [7.606, 3.266, 6.313], [8.94, 12.546, 12.965], [14.601, 1.529, 4.898], [11.388, 7.108, 9.301], [6.42, 14.573, 0.006], [6.632, 3.364, 13.681], [0.553, 4.407, 0.434], [0.55, 12.67, 1.386]]}}, "run_times": ["melt and quench on a learned NEP in LAMMPS, and an anneal on PET-MAD-S 1.6, 6 runs (100 atoms): 981 to 1,308 s each on 4 vCPUs (AMD EPYC).", "r²SCAN+rVV10 relaxation in VASP, 5 runs (100 atoms): 691 to 1,459 s each on 16 vCPUs (AMD EPYC, Intel Xeon).", "r²SCAN response to a field in VASP, 2 runs (100 atoms): 2,960 to 2,986 s each on 16 vCPUs (Intel Xeon).", "r²SCAN+rVV10 force constants in VASP (100 atoms): 509 s on 16 vCPUs (AMD EPYC).", "r²SCAN+rVV10 elastic constants in VASP, 5 runs (100 atoms): 923 to 1,679 s each on 16 vCPUs (AMD EPYC, Intel Xeon).", "HSE06 levels in VASP, 3 runs (100 atoms): 153 to 280 s each on 16 vCPUs (AMD EPYC, Intel Xeon).", "r²SCAN optical spectrum in VASP, 3 runs (100 atoms): 375 to 1,097 s each on 16 vCPUs (AMD EPYC, Intel Xeon).", "r²SCAN response to a field in VASP, with no result: 92 s on 16 vCPUs (Intel Xeon)."]}